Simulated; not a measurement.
{"material": "amorphous Ta₈₈Lu₁₂ oxide", "family": "amorphous high-κ oxides", "design": {"base": "Ta", "second": "Lu", "second_percent": 12, "third": null, "third_percent": 0, "fourth": null, "fourth_percent": 0, "nitrogen": 0}, "nominal_atomic_percent": {"Lu": 3.55, "O": 70.41, "Ta": 26.04}, "method": "The learned potential PET-MAD-S 1.6 cooled 6 melts of about 101 atoms (starting temperature 4200 to 4400 K) at 93 to 97 K/ps, with its pressure corrected to DFT's, to 45% of their starting temperature, and then to 300 K in a few ps. r²SCAN+rVV10 then relaxed each glass's atoms and volume at 0 K. Springs kept the hot anions from pairing. So fast a quench leaves more disorder than a real glass has, and the composition may really crystallise or unmix. VASP then calculated the cells in r²SCAN+rVV10 at one k-point, without spin. A cell counts as relaxed if no force is over 0.15 eV/Å. A learned potential proposes how the ions follow a strain or a field, and directions in which it slides are pinned. That can leave one cell's modulus a fifth too high. The moduli are Voigt's averages, an upper bound. Neighbours are counted within 1.32 times the cation's usual distance to its three nearest anions, and their means are over the cations. The mean bond length averages each kind of bond's median. The formation energy is from the elements' crystals and molecules, whose runs had their own cutoff and k-meshes, with no correction. The electrons' responses are plain r²SCAN's. The spectrum is of independent electrons on a finer mesh, with the empty bands raised by HSE06's shift. Tauc's line is fitted where α is 30,000 to 200,000 per cm, and no gap is given where it ends well below the cells' lowest transitions. The index is at 633 nm, from ε∞ in a finite field, with that spectrum's dispersion.", "check_against_measurements": {"summary": "Against measurements on dense films and bulk glasses of oxides and oxynitrides, this method's mean error, and its root-mean-square error in a change, were: density 1% low and 5% (45 cases); Young's modulus 18% low and 21% (29 cases); index 1% high and 3% (34 cases); dielectric constant κ 3% low and 37% (76 cases); Tauc gap 13% low and 23% (31 cases, and 1 with no value). Over amorphous materials of all sorts, they were 1% high and 2% for 50 bond lengths, and 1% high and 13% for 53 coordination numbers. No formation energy or thermal conductivity was compared.", "properties": {"density": {"bar": "met", "least_change_taken_as_resolved": "12%"}, "Young's modulus": {"bar": "missed, with an error in a change of 21% (23% among films), against a bar of 11% and 64% for predicting no change", "least_change_taken_as_resolved": "26%"}, "refractive index": {"bar": "missed, with an error in a change of 4.1% among films, against a bar of 3.5% and 19% for predicting no change", "least_change_taken_as_resolved": "7%"}, "dielectric constant κ": {"bar": "missed, with an error in a change of 37% (45% among films), against a bar of 15% and 90% for predicting no change", "least_change_taken_as_resolved": "57%"}, "Tauc gap": {"bar": "missed, with an error in a change of 23%, against a bar of 9% and 39% for predicting no change", "least_change_taken_as_resolved": "26%"}, "mean bond length": {"bar": "missed, with an error in a change of 2.7% among films, against a bar of 2% and 22% for predicting no change", "least_change_taken_as_resolved": "4%"}, "mean coordination number": {"bar": "missed, with an error in a change of 13% (15% among films), against a bar of 10% and 69% for predicting no change", "least_change_taken_as_resolved": "17%"}}}, "density_g_per_cm3": {"mean": 7.812, "standard_error": 0.066, "cells": 6}, "youngs_modulus_gpa": {"mean": 97.322, "standard_error": 2.13, "cells": 6}, "refractive_index": {"mean": 2.118, "standard_error": 0.005, "cells": 4}, "static_dielectric_constant": {"mean": 20.084, "standard_error": 0.539, "cells": 4}, "tauc_gap_ev": {"mean": 4.64, "standard_error": 0.043, "cells": 4}, "mean_coordination": {"mean": 5.828, "standard_error": 0.055, "cells": 6}, "mean_bond_length_angstrom": {"mean": 2.005, "standard_error": 0.007, "cells": 6}, "formation_energy_ev_per_atom": {"mean": -3.105, "standard_error": 0.005, "cells": 6}, "reuss_lower_bound_on_youngs_modulus_gpa": 86.822, "neighbours": {"Lu": {"O": {"number": 6.409, "median_distance_angstrom": 2.269}}, "O": {"Lu": {"number": 0.329, "median_distance_angstrom": 2.269}, "Ta": {"number": 2.121, "median_distance_angstrom": 1.964}}, "Ta": {"O": {"number": 5.747, "median_distance_angstrom": 1.964}}}, "spectrum": {"note": "Near and below the gap it includes the defect states that so fast a quench leaves.", "photon_energy_ev": [3.6, 4.1, 4.6, 5.1, 5.6, 6.1, 6.6, 7.1, 7.6], "epsilon_2": [0.0, 0.0, 0.027, 0.652, 2.529, 4.453, 5.46, 5.554, 5.188]}, "notes_on_the_results": {"remarks": ["HSE06's highest filled and lowest empty levels at Γ, which may be a defect's, lie 4.69, 4.82, 4.85, 4.45 eV apart in the cells. It puts the six levels on each side of the gap 1.06 eV further apart, on average, than r²SCAN does.", "Tauc's line is fitted to the cells' mean r²SCAN spectrum of independent electrons, raised by that much, where α is 30,000 to 200,000 cm⁻¹. α first reaches 10,000 cm⁻¹ at 4.80 eV and 100,000 cm⁻¹ at 5.25 eV.", "The cells' own indices are 2.114, 2.126, 2.105, 2.128, and those cells' mean density is 7.909 g/cm³."]}, "run_times": ["melt and quench on the learned potential PET-MAD-S 1.6 (with VASP's single points, to correct its pressure), 6 runs (101 to 102 atoms): 4,783 to 6,497 s each on 4 vCPUs (AMD EPYC, Intel Xeon).", "r²SCAN+rVV10 relaxation in VASP, 6 runs (101 to 102 atoms): 1,068 to 8,475 s each on 16 vCPUs (AMD EPYC, Intel Xeon).", "r²SCAN response to a field in VASP, 4 runs (101 to 102 atoms): 1,505 to 3,880 s each on 16 vCPUs (AMD EPYC).", "r²SCAN+rVV10 force constants in VASP, 4 runs (101 to 102 atoms): 693 to 1,102 s each on 16 vCPUs (AMD EPYC).", "r²SCAN+rVV10 elastic constants in VASP, 6 runs (101 to 102 atoms): 635 to 1,886 s each on 16 vCPUs (AMD EPYC).", "HSE06 levels in VASP, 4 runs (101 to 102 atoms): 362 to 549 s each on 16 vCPUs (AMD EPYC, Intel Xeon).", "r²SCAN optical spectrum in VASP, 4 runs (101 to 102 atoms): 577 to 1,068 s each on 16 vCPUs (AMD EPYC).", "r²SCAN response to a field in VASP (again, by damped steps, as the Born charges had missed their sum rule) (101 atoms): 3,949 s on 16 vCPUs (AMD EPYC)."]}